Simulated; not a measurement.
{"series": "AlN with 4 X on cation sites and 4 Ti on cation sites, in a cell of 48 formula units, as a film at 0% strain", "what_changes": "the element X", "about": "These values are gathered from the members' own records, and the series may have further members that aren't given here. A pair of members is compared in the methods that have both. The methods disagree on it if two put it in opposite orders, each by more than any stated margin, and it's otherwise too close to tell if one is within that margin. Signs are counted likewise. A percentage is null where the mean size is within the margin. Agreement between methods doesn't show that they're right.", "quantities": [{"quantity": "the wurtzite phase's gap, in eV", "methods_and_checks": ["DFT, from structures that the learned potential PET-MAD proposed. Each semilocal functional has its own relaxations, and any other method is a single point on those of r²SCAN+rVV10. A film is a bulk cell, strained from its own composition's stress-free wurtzite phase. The gap counts a defect's level. The nearest checks against measurements follow. The HSE06 gap, against AlScN, AlBN, AlYN and ZnMgO films: 12% off on 13 values (mark 10%); the changes are 39% off; 7 of 8 go the right way. This missed our marks."], "members": [{"member": "Mg", "r²SCAN+rVV10": 2.28, "r²SCAN": 2.28, "PBEsol": 1.98, "LDA": 1.97, "HSE06": 3.21}, {"member": "Ca", "r²SCAN+rVV10": 1.99, "r²SCAN": 1.99, "PBEsol": 1.73, "LDA": 1.71, "HSE06": 2.96}, {"member": "Zn", "r²SCAN+rVV10": 2.02, "r²SCAN": 2.02, "PBEsol": 1.76, "LDA": 1.74, "HSE06": 2.98}], "agreement": {"margin": 0.03, "all methods": {"on_each_member's_sign": {"agree": 3, "disagree": 0}, "on_each_pair's_order": {"agree": 2, "disagree": 0, "too_close_to_tell": 1}}, "r²SCAN against r²SCAN+rVV10": {"on_each_member's_sign": {"agree": 3, "disagree": 0}, "on_each_pair's_order": {"agree": 2, "disagree": 0, "too_close_to_tell": 1}, "mean_difference": 0.0, "mean_absolute_difference_as_percent_of_the_mean_size": 0.0, "mean_absolute_difference_in_changes_between_members_as_percent_of_their_mean_size": 0.0}, "PBEsol against r²SCAN+rVV10": {"on_each_member's_sign": {"agree": 3, "disagree": 0}, "on_each_pair's_order": {"agree": 2, "disagree": 0, "too_close_to_tell": 1}, "mean_difference": -0.273, "mean_absolute_difference_as_percent_of_the_mean_size": 13.0, "mean_absolute_difference_in_changes_between_members_as_percent_of_their_mean_size": 13.8}, "LDA against r²SCAN+rVV10": {"on_each_member's_sign": {"agree": 3, "disagree": 0}, "on_each_pair's_order": {"agree": 2, "disagree": 0, "too_close_to_tell": 1}, "mean_difference": -0.29, "mean_absolute_difference_as_percent_of_the_mean_size": 13.8, "mean_absolute_difference_in_changes_between_members_as_percent_of_their_mean_size": 10.3}, "HSE06 against r²SCAN+rVV10": {"on_each_member's_sign": {"agree": 3, "disagree": 0}, "on_each_pair's_order": {"agree": 2, "disagree": 0, "too_close_to_tell": 1}, "mean_difference": 0.953, "mean_absolute_difference_as_percent_of_the_mean_size": 45.5, "mean_absolute_difference_in_changes_between_members_as_percent_of_their_mean_size": 13.8}}}, {"quantity": "the barrier to uniform reversal by the layered hexagonal structure, in meV per formula unit", "methods_and_checks": ["DFT, from structures that the learned potential PET-MAD proposed. Each semilocal functional has its own relaxations, and any other method is a single point on those of r²SCAN+rVV10. A film is a bulk cell, strained from its own composition's stress-free wurtzite phase. A barrier is its top over the starting state, so it leaves out the larger climb from any lower structure on the way. Barriers have no measured values. The nearest checks against measurements follow, for r²SCAN+rVV10. The steepest slope of a uniform reversal's energy against its polarisation, in stress-free cells, against alloy films' coercive fields: 4.0 times as large on 9 values (mark 50%). This missed our marks. In clamped AlScN it's 6 times. Films switch by nuclei and moving walls. That slope's relative changes, against those of coercive fields: the changes are 39% off; 12 of 14 go the right way. This met our marks."], "members": [{"member": "Mg", "r²SCAN+rVV10": 318.9, "r²SCAN": 325.7, "PBEsol": 283.1, "LDA": 284.1, "HSE06": 316.3}, {"member": "Ca", "r²SCAN+rVV10": 366.8, "r²SCAN": 373.2, "PBEsol": 322.0, "LDA": 323.7, "HSE06": 364.1}, {"member": "Zn", "r²SCAN+rVV10": 355.5, "r²SCAN": 361.5, "PBEsol": 318.5, "LDA": 323.9, "HSE06": 354.0}], "agreement": {"margin": 2.0, "all methods": {"on_each_member's_sign": {"agree": 3, "disagree": 0}, "on_each_pair's_order": {"agree": 2, "disagree": 0, "too_close_to_tell": 1}}, "r²SCAN against r²SCAN+rVV10": {"on_each_member's_sign": {"agree": 3, "disagree": 0}, "on_each_pair's_order": {"agree": 3, "disagree": 0}, "mean_difference": 6.4, "mean_absolute_difference_as_percent_of_the_mean_size": 1.8, "mean_absolute_difference_in_changes_between_members_as_percent_of_their_mean_size": 1.7}, "PBEsol against r²SCAN+rVV10": {"on_each_member's_sign": {"agree": 3, "disagree": 0}, "on_each_pair's_order": {"agree": 3, "disagree": 0}, "mean_difference": -39.2, "mean_absolute_difference_as_percent_of_the_mean_size": 11.3, "mean_absolute_difference_in_changes_between_members_as_percent_of_their_mean_size": 18.8}, "LDA against r²SCAN+rVV10": {"on_each_member's_sign": {"agree": 3, "disagree": 0}, "on_each_pair's_order": {"agree": 2, "disagree": 0, "too_close_to_tell": 1}, "mean_difference": -36.5, "mean_absolute_difference_as_percent_of_the_mean_size": 10.5, "mean_absolute_difference_in_changes_between_members_as_percent_of_their_mean_size": 24.0}, "HSE06 against r²SCAN+rVV10": {"on_each_member's_sign": {"agree": 3, "disagree": 0}, "on_each_pair's_order": {"agree": 3, "disagree": 0}, "mean_difference": -2.27, "mean_absolute_difference_as_percent_of_the_mean_size": 0.7, "mean_absolute_difference_in_changes_between_members_as_percent_of_their_mean_size": 2.5}}}, {"quantity": "the barrier on the lowest free path found, in meV per formula unit", "methods_and_checks": ["DFT, from structures that the learned potential PET-MAD proposed. Each semilocal functional has its own relaxations, and any other method is a single point on those of r²SCAN+rVV10. A film is a bulk cell, strained from its own composition's stress-free wurtzite phase. A barrier is its top over the starting state, so it leaves out the larger climb from any lower structure on the way. On a free path the rows of atoms needn't reverse in step, so its barrier depends on the cell's size. The main method is r²SCAN+rVV10. The other methods have only the saddle that is highest in the main one. Barriers have no measured values. The nearest checks against measurements follow, for r²SCAN+rVV10. The steepest slope of a uniform reversal's energy against its polarisation, in stress-free cells, against alloy films' coercive fields: 4.0 times as large on 9 values (mark 50%). This missed our marks. In clamped AlScN it's 6 times. Films switch by nuclei and moving walls. That slope's relative changes, against those of coercive fields: the changes are 39% off; 12 of 14 go the right way. This met our marks."], "members": [{"member": "Mg", "r²SCAN+rVV10": 79.9, "r²SCAN": 76.4, "PBEsol": 77.2, "LDA": 80.4, "HSE06": 76.2}, {"member": "Ca", "r²SCAN+rVV10": 82.1, "r²SCAN": 78.7, "PBEsol": 78.5, "LDA": 81.7, "HSE06": 78.5}, {"member": "Zn", "r²SCAN+rVV10": 81.8, "r²SCAN": 78.2, "PBEsol": 79.2, "LDA": 82.7, "HSE06": 78.0}], "agreement": {"margin": 2.0, "all methods": {"on_each_member's_sign": {"agree": 3, "disagree": 0}, "on_each_pair's_order": {"agree": 0, "disagree": 0, "too_close_to_tell": 3}}, "r²SCAN against r²SCAN+rVV10": {"on_each_member's_sign": {"agree": 3, "disagree": 0}, "on_each_pair's_order": {"agree": 1, "disagree": 0, "too_close_to_tell": 2}, "mean_difference": -3.5, "mean_absolute_difference_as_percent_of_the_mean_size": 4.3, "mean_absolute_difference_in_changes_between_members_as_percent_of_their_mean_size": null}, "PBEsol against r²SCAN+rVV10": {"on_each_member's_sign": {"agree": 3, "disagree": 0}, "on_each_pair's_order": {"agree": 0, "disagree": 0, "too_close_to_tell": 3}, "mean_difference": -2.97, "mean_absolute_difference_as_percent_of_the_mean_size": 3.7, "mean_absolute_difference_in_changes_between_members_as_percent_of_their_mean_size": null}, "LDA against r²SCAN+rVV10": {"on_each_member's_sign": {"agree": 3, "disagree": 0}, "on_each_pair's_order": {"agree": 0, "disagree": 0, "too_close_to_tell": 3}, "mean_difference": 0.333, "mean_absolute_difference_as_percent_of_the_mean_size": 0.7, "mean_absolute_difference_in_changes_between_members_as_percent_of_their_mean_size": null}, "HSE06 against r²SCAN+rVV10": {"on_each_member's_sign": {"agree": 3, "disagree": 0}, "on_each_pair's_order": {"agree": 1, "disagree": 0, "too_close_to_tell": 2}, "mean_difference": -3.7, "mean_absolute_difference_as_percent_of_the_mean_size": 4.6, "mean_absolute_difference_in_changes_between_members_as_percent_of_their_mean_size": null}}}, {"quantity": "the polarisation that reverses by the layered hexagonal structure, in μC/cm²", "methods_and_checks": ["DFT, from structures that the learned potential PET-MAD proposed. Each semilocal functional has its own relaxations, and any other method is a single point on those of r²SCAN+rVV10. A film is a bulk cell, strained from its own composition's stress-free wurtzite phase. The nearest checks against measurements follow, for r²SCAN+rVV10. The polarisation, against the remanent one of AlScN, AlBN, AlYN, AlGdN, GaScN and ZnMgO films: 7% off on 15 values (mark 10%); the changes are 37% off; 6 of 6 go the right way. This met our marks."], "members": [{"member": "Mg", "r²SCAN+rVV10": 129.0, "r²SCAN": 128.9, "PBEsol": 127.7, "LDA": 129.6}, {"member": "Ca", "r²SCAN+rVV10": 126.8, "r²SCAN": 126.7, "PBEsol": 125.6, "LDA": 127.3}, {"member": "Zn", "r²SCAN+rVV10": 130.6, "r²SCAN": 130.4, "PBEsol": 129.5, "LDA": 131.5}], "agreement": {"margin": 0.3, "all methods": {"on_each_member's_sign": {"agree": 3, "disagree": 0}, "on_each_pair's_order": {"agree": 3, "disagree": 0}}, "r²SCAN against r²SCAN+rVV10": {"on_each_member's_sign": {"agree": 3, "disagree": 0}, "on_each_pair's_order": {"agree": 3, "disagree": 0}, "mean_difference": -0.133, "mean_absolute_difference_as_percent_of_the_mean_size": 0.1, "mean_absolute_difference_in_changes_between_members_as_percent_of_their_mean_size": 2.6}, "PBEsol against r²SCAN+rVV10": {"on_each_member's_sign": {"agree": 3, "disagree": 0}, "on_each_pair's_order": {"agree": 3, "disagree": 0}, "mean_difference": -1.2, "mean_absolute_difference_as_percent_of_the_mean_size": 0.9, "mean_absolute_difference_in_changes_between_members_as_percent_of_their_mean_size": 5.3}, "LDA against r²SCAN+rVV10": {"on_each_member's_sign": {"agree": 3, "disagree": 0}, "on_each_pair's_order": {"agree": 3, "disagree": 0}, "mean_difference": 0.667, "mean_absolute_difference_as_percent_of_the_mean_size": 0.5, "mean_absolute_difference_in_changes_between_members_as_percent_of_their_mean_size": 10.5}}}]}